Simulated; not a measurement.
{"formula": "SrWO4", "space_group": "I4_1/a", "property": "point defect", "of": {"defect": "Sr on W's site"}, "method": {"name": "HSE06 supercell at one k-point, with the atoms held where r²SCAN left them after a search in PBEsol, and corrected for its size", "program": "VASP 6.6.1, with our DFT code for the band gap and the permittivities, and pydefect 0.10.1 for the correction", "known_error": "This sort of defect wasn't checked systematically, but donors' levels deeper than 0.1 eV were 0.3 eV from measured ones on average, and anion vacancies' 0.5 eV; it binds localised holes less deeply than our study in r²SCAN, by up to 2 eV in the widest gaps."}, "notes": ["Charges from +2 to −4 were calculated, in a supercell of 60 atoms whose images lie 10.5 Å apart. There, at one k-point, VASP relaxed 24 defect structures with PBEsol, and then, with r²SCAN, the best at each charge that the defect held. A relaxation stops, often at its first step in the second functional, once it is predicted to gain under 4 meV more in the first or 8 meV in the second, and that gain is counted. One that runs out of steps may have up to 50 meV left. The size correction (after Kumagai and Oba) uses a static permittivity of 7.6 to 9.2 by axis.", "The remaining notes are on the crystal's structure and ground state.", "In a wide-gap oxide of Ti, V, Nb, Ta, Mo or W, the gap in r²SCAN is typically 0 to 15% below the measured edge of absorption, by our tests."], "caution": "Some of these results are doubtful; see the notes after them.", "values": {"stable_charges": null, "transition_levels": null}, "structure": {"origin_choice": 2, "cell": {"a": 5.431, "c": 11.936}, "sites": [["Sr", "4a", 0, 0.25, 0.125], ["W", "4b", 0, 0.25, 0.625], ["O", "16f", 0.1411, 0.015, 0.7076]], "relaxed_in": "r²SCAN", "starting_structure": "a calculated one from the Materials Project"}, "ground_state": {"method": "r²SCAN", "program": "our DFT code", "energy_above_hull_meV_per_atom": 0, "magnetic_order": "none"}, "notes_on_the_results": {"notes": ["VASP then ran HSE06 on six of the defect's structures and on the perfect cell, with the atoms held. Those are the states that were stable in r²SCAN or might become so, and the hybrid hasn't tested any other charge. The valence-band top is the perfect cell's highest level, moved by r²SCAN's step from its k-point to the true top, and the gap of 6.0 eV is HSE06's by our DFT code. These values leave out spin–orbit coupling, which narrows the ground state's gap by 0.05 eV.", "Its levels in HSE06 aren't settled, since not every run finished soundly.", "Counting from the valence-band top, the study from r²SCAN's energies, in the same gap, has (0/−1) at 2.14 eV; (−1/−3) unsettled at 2.86 eV; (−3/−4) at 3.31 eV. Not all of that study's levels are settled.", "These further numbers aren't settled. By HSE06's own states, at 0, −1, −2, −3 and −4, (0/−1) lies 2.24 eV above the valence-band top, the metastable (−3/−4) lies 3.02 eV above the valence-band top and (−1/−4) lies 2.93 eV below the conduction-band bottom."]}, "run_times": {"this_property": ["Our DFT code, r²SCAN single point (12 atoms, 75 k-points): 4 s on 4 vCPUs (AMD EPYC).", "Our DFT code, HSE06 single point with band energies (12 atoms, 32 k-points, bands at 1 k-point): 25 s on 16 vCPUs (AMD EPYC).", "Our DFT code, r²SCAN single point with band energies (12 atoms, 128 k-points, bands at 4 k-points): 10 s on 4 vCPUs (Intel Xeon).", "Our DFT code, r²SCAN DFPT Γ-point phonons, permittivity and Born charges with their ground state (12 atoms, 75 k-points): 3.2 min on 16 vCPUs (AMD EPYC).", "pydefect, finite-size charge corrections, 36 runs: 1 to 3 s each on 4 vCPUs (AMD EPYC), summing to 80 s.", "Its runs, timed or not, include those on the perfect crystal, and the semilocal search for the defect's structures."]}}